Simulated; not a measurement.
{"material": "amorphous SiO₂/largely crystalline HfO₂ with an oxide layer of 75% Th and 25% B", "family": "dipole layers between amorphous silica and largely crystalline hafnia", "design": {"dopant": "B", "codopant": "Th", "share": 75}, "added_cations_1e14_per_cm2": {"B": 1.81, "Th": 5.44}, "method": "Learned potentials made this structure. NEP89 quenched the two films, and PET-MAD relaxed them, and then, with every mass set to 25 u, melted the middle of the stack at 5000 K, held it at 3200 K for 4.5 ps, cooled it to 1400 K in 9 ps and then to 100 K, and relaxed it. r²SCAN at 500 eV (PAW, Γ point, dipole correction) then relaxed it for up to 12 steps, towards 0.12 eV/Å. Atoms tagged 0 stayed where the potentials put them, and those tagged 2 moved as one body. The undoped stacks' and crystalline oxides' values were calculated beforehand in the DFT code, with the same PAW files. A threshold shift is the vacuum step of a blank, which is the same stack with a layer of HfO₂, less this stack's.", "check_against_measurements": "This method missed its check: for six elements, differences between mean shifts were 0.32 V off, where 0.25 was allowed and predicting no change gives 0.44. That supports a large change's direction, and not its size. The other quantities are unchecked. No measured shift was compared for B. No measured shift was compared for Th.", "limits": "There is no silicon channel, gate metal or fixed charge, and the layer was put at the interface by hand. The potentials have no explicit long-range electrostatics. PET-MAD's energies favour large dipoles more than r²SCAN's do, so it probably exaggerates differences between layers. The slab's free faces can set its gap. The melt's height is fixed by an assumed volume for each oxide, which the added thickness mostly repeats.", "note": "This is one small glass. Its step scatters from glass to glass by 0.6 to 1.2 V, depending on the layer, so only the mean of many is a prediction. A state's shares are as the DFT code divides it among the atoms, and another division would give other shares.", "zero_of_the_shifts": "The blank only adds HfO₂ to HfO₂, which should shift nothing, yet its vacuum step lies 0.26 ± 0.05 V from that of the stack with no layer, for an unknown cause. So the zero of these shifts is unsure by about that much, and those from the blank were mostly more negative than the measured ones.", "threshold_shift_of_all_cells_V": {"mean": -0.376, "standard_error": 0.064, "cells": 128, "mean_from_the_stack_with_no_layer": -0.111}, "r2SCAN": {"vacuum_step_hafnia_less_silica_eV": -1.252, "slab_gap_eV": 4.136, "highest_filled_state_shares": {"O": 0.89, "Si": 0.01, "Hf": 0.01, "Th": 0.08, "B": 0.0}, "lowest_empty_state_shares": {"O": 0.41, "Si": 0.0, "Hf": 0.59, "Th": 0.0, "B": 0.0}, "threshold_shift_V": 0.149, "largest_force_left_eV_per_angstrom": 0.464, "dopants": {"B": {"effective_coordination_number": 2.96, "oxygen_bond_angstrom": 1.378, "share_of_its_oxygens_on_Si": 0.0, "share_of_its_oxygens_on_Hf": 0.83}, "Th": {"effective_coordination_number": 5.23, "oxygen_bond_angstrom": 2.317, "share_of_its_oxygens_on_Si": 0.46, "share_of_its_oxygens_on_Hf": 0.46}}, "Si_O_Si_bridges": 40, "oxygens_on_one_Si": 15, "O_O_bonds": 0}, "structure_from_the_learned_potentials": {"cell_angstrom": [10.5, 10.5, 29.0], "elements": "O Si O Si O O Si Si O Si O Si O O O O Si O O O O Si Si O O O Si O O O O O Si O O O O Si O O O O Si O O Si Si Si O O O Si O O Si O O O O O O Si Si O O O O O Si Si Si Si O O O O O Hf O Hf O Hf O O O O Hf O O O Hf O O O Hf Hf O O O O O Hf O O O Hf O O O O O Hf Hf Hf Hf Hf Hf O O Hf O O O O Hf Hf O Hf O O Hf O Hf O O O O Hf Hf Hf O O O O O O Th O Th O O O O O O Th O O O O Th O B Th O Th B", "tags": "11000111100000111010100001100110101010001001010000001100100111111111110012121112111122121221121111122122122212211212212221221212222211112212121111111111111111111111111", "positions_angstrom": [[3.422, 3.3, 14.234], [4.809, 3.711, 13.44], [5.775, 4.204, 5.374], [0.482, 7.724, 6.017], [7.397, 4.171, 7.384], [2.986, 3.585, 9.732], [5.372, 0.123, 10.45], [2.46, 7.837, 12.326], [4.638, 3.606, 11.831], [7.151, 4.893, 5.937], [1.87, 5.605, 8.252], [2.647, 4.184, 8.263], [4.549, 8.046, 6.275], [10.038, 4.964, 7.249], [7.276, 2.574, 9.475], [7.477, 5.284, 9.926], [6.446, 6.505, 9.675], [0.224, 9.252, 5.473], [7.498, 7.754, 9.641], [6.677, 8.81, 7.388], [5.825, 10.206, 11.947], [1.114, 0.074, 5.925], [10.056, 5.0, 5.617], [2.691, 8.866, 8.178], [0.391, 0.531, 7.294], [8.977, 5.961, 12.07], [3.787, 2.648, 10.823], [0.072, 7.45, 7.593], [1.223, 1.496, 5.144], [10.118, 5.892, 9.718], [0.18, 0.917, 12.109], [8.544, 4.627, 5.113], [2.595, 9.185, 9.744], [0.797, 4.043, 5.137], [2.742, 1.8, 11.675], [3.434, 2.932, 5.428], [6.665, 10.246, 9.492], [5.918, 7.465, 6.906], [4.088, 4.281, 7.527], [10.306, 6.548, 5.135], [3.924, 7.37, 12.95], [8.363, 1.619, 7.479], [0.286, 5.98, 8.273], [9.296, 3.639, 10.768], [2.669, 10.062, 5.979], [5.418, 6.707, 12.685], [9.507, 0.617, 8.101], [7.537, 9.067, 8.734], [5.611, 6.534, 8.198], [2.092, 7.518, 5.965], [8.942, 9.605, 8.206], [4.738, 3.371, 6.331], [7.995, 1.534, 11.827], [9.646, 1.171, 9.703], [7.131, 2.637, 7.868], [1.788, 3.089, 7.391], [5.398, 5.282, 13.542], [5.706, 2.26, 7.101], [6.842, 6.506, 5.969], [8.2, 7.792, 16.448], [4.897, 1.652, 10.16], [8.464, 2.289, 10.529], [4.129, 5.886, 16.563], [5.549, 6.611, 11.042], [3.653, 5.713, 18.14], [2.474, 7.893, 10.711], [4.028, 9.801, 10.09], [1.216, 10.031, 10.022], [10.401, 0.002, 10.858], [8.95, 5.232, 10.646], [1.808, 2.898, 5.753], [3.081, 8.616, 6.613], [5.515, 2.726, 20.119], [1.982, 9.058, 23.883], [0.553, 5.859, 18.051], [5.482, 9.056, 23.879], [8.938, 0.711, 20.144], [0.198, 7.073, 19.681], [5.563, 10.011, 16.376], [3.733, 2.659, 23.445], [5.655, 7.978, 19.62], [3.744, 1.751, 19.793], [3.606, 0.494, 14.831], [8.859, 7.833, 19.864], [3.735, 4.128, 22.054], [7.235, 4.127, 22.063], [5.255, 9.59, 18.43], [1.991, 6.615, 23.828], [5.499, 0.205, 20.124], [0.232, 4.131, 22.067], [7.232, 2.654, 23.45], [9.159, 8.633, 13.886], [3.733, 0.486, 18.202], [8.982, 6.614, 23.835], [3.693, 6.96, 19.776], [0.275, 1.506, 19.734], [6.249, 2.309, 17.67], [10.254, 3.452, 19.089], [2.065, 5.537, 20.195], [1.986, 3.807, 23.875], [7.236, 1.402, 21.864], [10.033, 6.924, 13.495], [3.741, 6.656, 21.869], [0.225, 1.405, 21.869], [3.648, 8.383, 18.164], [5.485, 5.245, 22.351], [0.23, 9.377, 22.069], [7.235, 6.655, 21.872], [1.621, 3.965, 16.62], [3.731, 9.376, 22.062], [8.98, 3.806, 23.883], [0.807, 5.731, 16.098], [1.903, 4.223, 18.587], [3.734, 7.907, 23.456], [1.925, 9.572, 18.494], [0.232, 7.91, 23.463], [8.982, 5.246, 22.359], [6.525, 7.546, 13.522], [5.484, 1.362, 23.815], [7.233, 7.907, 23.459], [3.731, 1.401, 21.863], [0.188, 0.588, 14.876], [7.235, 9.374, 22.065], [5.484, 6.612, 23.829], [7.138, 1.46, 19.553], [0.231, 2.658, 23.453], [7.02, 5.664, 18.018], [5.484, 10.49, 22.346], [0.235, 6.657, 21.877], [8.98, 9.058, 23.887], [1.981, 10.494, 22.352], [5.48, 3.804, 23.876], [7.262, 6.756, 19.739], [1.972, 2.735, 19.945], [0.508, 0.574, 18.049], [9.062, 5.292, 20.104], [1.981, 1.366, 23.82], [8.981, 10.494, 22.353], [5.721, 4.095, 18.585], [1.986, 5.247, 22.353], [0.275, 8.462, 18.201], [8.979, 1.363, 23.826], [7.777, 0.038, 15.563], [7.208, 10.365, 17.976], [3.78, 3.211, 18.281], [5.118, 7.14, 16.2], [9.996, 9.467, 16.152], [1.329, 6.767, 12.706], [1.809, 1.245, 13.587], [0.639, 7.57, 15.233], [5.459, 5.466, 20.203], [5.119, 4.585, 16.425], [9.564, 5.544, 14.966], [1.972, 9.509, 16.434], [9.228, 9.476, 11.195], [7.782, 10.11, 12.946], [1.989, 8.069, 20.028], [7.892, 3.385, 19.329], [5.864, 2.785, 14.277], [2.82, 6.266, 15.707], [4.593, 2.149, 16.026], [1.977, 0.258, 20.229], [6.928, 10.331, 16.569], [7.212, 6.236, 15.64], [2.279, 9.243, 13.149], [3.499, 8.779, 15.203], [9.075, 4.044, 19.476]]}, "structure_after_r2SCAN": {"cell_angstrom": [10.5, 10.5, 29.0], "elements": "O Si O Si O O Si Si O Si O Si O O O O Si O O O O Si Si O O O Si O O O O O Si O O O O Si O O O O Si O O Si Si Si O O O Si O O Si O O O O O O Si Si O O O O O Si Si Si Si O O O O O Hf O Hf O Hf O O O O Hf O O O Hf O O O Hf Hf O O O O O Hf O O O Hf O O O O O Hf Hf Hf Hf Hf Hf O O Hf O O O O Hf Hf O Hf O O Hf O Hf O O O O Hf Hf Hf O O O O O O Th O Th O O O O O O Th O O O O Th O B Th O Th B", "tags": "11000111100000111010100001100110101010001001010000001100100111111111110012121112111122121221121111122122122212211212212221221212222211112212121111111111111111111111111", "positions_angstrom": [[3.547, 3.642, 13.983], [4.97, 3.886, 13.197], [5.775, 4.204, 5.374], [0.482, 7.724, 6.017], [7.397, 4.171, 7.384], [2.949, 3.577, 9.729], [5.337, 0.139, 10.454], [2.4, 7.711, 12.162], [4.823, 3.705, 11.59], [7.151, 4.893, 5.937], [1.87, 5.605, 8.252], [2.647, 4.184, 8.263], [4.549, 8.046, 6.275], [10.038, 4.964, 7.249], [7.284, 2.558, 9.474], [7.446, 5.253, 9.877], [6.483, 6.516, 9.616], [0.224, 9.252, 5.473], [7.602, 7.713, 9.57], [6.677, 8.81, 7.388], [5.704, 10.421, 12.005], [1.114, 0.074, 5.925], [10.056, 5.0, 5.617], [2.691, 8.866, 8.178], [0.391, 0.531, 7.294], [8.858, 6.039, 11.99], [3.869, 2.678, 10.751], [0.072, 7.45, 7.593], [1.223, 1.496, 5.144], [10.095, 5.914, 9.704], [0.35, 1.398, 11.861], [8.544, 4.627, 5.113], [2.604, 9.185, 9.736], [0.797, 4.043, 5.137], [2.963, 1.864, 11.767], [3.434, 2.932, 5.428], [6.692, 10.182, 9.596], [5.918, 7.465, 6.906], [4.088, 4.281, 7.527], [10.306, 6.548, 5.135], [3.859, 7.278, 12.769], [8.363, 1.619, 7.479], [0.286, 5.98, 8.273], [9.301, 3.672, 10.737], [2.669, 10.062, 5.979], [5.416, 6.849, 12.527], [9.507, 0.617, 8.101], [7.537, 9.067, 8.734], [5.611, 6.534, 8.198], [2.092, 7.518, 5.965], [8.942, 9.605, 8.206], [4.738, 3.371, 6.331], [8.06, 1.54, 11.805], [9.631, 1.15, 9.693], [7.131, 2.637, 7.868], [1.788, 3.089, 7.391], [5.619, 5.423, 13.316], [5.706, 2.26, 7.101], [6.842, 6.506, 5.969], [8.118, 8.176, 16.641], [4.856, 1.622, 9.99], [8.499, 2.302, 10.507], [4.215, 6.137, 16.227], [5.556, 6.749, 10.912], [3.679, 5.971, 17.782], [2.369, 7.811, 10.552], [4.068, 9.699, 10.124], [1.313, 10.148, 10.022], [10.563, 0.166, 10.917], [8.912, 5.25, 10.599], [1.808, 2.898, 5.753], [3.081, 8.616, 6.613], [5.644, 2.956, 19.79], [2.113, 9.274, 23.517], [0.692, 6.078, 17.677], [5.613, 9.272, 23.512], [9.066, 0.945, 19.778], [0.351, 7.262, 19.361], [5.676, 10.312, 16.002], [3.864, 2.874, 23.079], [5.815, 8.216, 19.267], [3.876, 1.985, 19.44], [3.418, 0.844, 14.605], [9.037, 8.048, 19.648], [3.866, 4.344, 21.688], [7.365, 4.343, 21.697], [5.386, 9.813, 18.075], [2.122, 6.831, 23.461], [5.614, 0.42, 19.766], [0.363, 4.347, 21.7], [7.362, 2.87, 23.083], [8.809, 8.457, 14.022], [3.861, 0.716, 17.842], [9.112, 6.83, 23.468], [3.844, 7.176, 19.422], [0.401, 1.722, 19.368], [6.348, 2.518, 17.347], [10.372, 3.658, 18.719], [2.171, 5.743, 19.846], [2.117, 4.022, 23.508], [7.367, 1.618, 21.497], [9.988, 7.062, 13.286], [3.871, 6.872, 21.502], [0.356, 1.621, 21.502], [3.789, 8.623, 17.896], [5.616, 5.461, 21.985], [0.361, 9.592, 21.703], [7.366, 6.87, 21.506], [1.68, 4.083, 16.259], [3.862, 9.592, 21.696], [9.111, 4.021, 23.516], [0.936, 5.893, 15.739], [2.019, 4.434, 18.234], [3.864, 8.123, 23.089], [2.069, 9.761, 18.187], [0.363, 8.126, 23.096], [9.113, 5.462, 21.992], [6.344, 7.895, 13.325], [5.614, 1.578, 23.449], [7.363, 8.122, 23.093], [3.862, 1.617, 21.497], [0.202, 0.614, 14.523], [7.365, 9.59, 21.698], [5.615, 6.828, 23.462], [7.257, 1.694, 19.216], [0.362, 2.874, 23.087], [7.196, 5.851, 17.678], [5.614, 10.706, 21.98], [0.365, 6.873, 21.511], [9.111, 9.273, 23.521], [2.112, 10.709, 21.985], [5.611, 4.02, 23.509], [7.439, 7.031, 19.34], [2.092, 2.955, 19.594], [0.646, 0.786, 17.686], [9.2, 5.503, 19.733], [2.111, 1.582, 23.453], [9.112, 10.71, 21.986], [5.892, 4.334, 18.242], [2.116, 5.463, 21.986], [0.381, 8.696, 17.954], [9.109, 1.579, 23.46], [7.904, 0.29, 15.255], [7.323, 10.653, 17.631], [3.904, 3.459, 17.957], [5.167, 7.428, 15.931], [10.073, 9.64, 15.982], [1.285, 6.628, 12.56], [1.676, 1.881, 13.551], [0.585, 7.763, 14.986], [5.589, 5.706, 19.826], [5.219, 4.848, 16.138], [9.64, 5.674, 14.71], [2.052, 9.6, 16.153], [9.554, 9.567, 11.501], [7.708, 10.145, 12.911], [2.133, 8.273, 19.715], [8.013, 3.607, 18.962], [5.94, 2.882, 14.024], [2.9, 6.475, 15.357], [4.648, 2.381, 15.782], [2.101, 0.485, 19.876], [7.028, 10.612, 16.248], [7.338, 6.724, 15.446], [2.215, 9.141, 12.912], [3.532, 9.069, 14.781], [9.2, 4.261, 19.104]]}, "run_times": ["melt and quench of 2 cells with the learned potential PET-MAD, 64 runs (167 atoms): 2,367 to 5,486 s each on 4 vCPUs (AMD EPYC, Intel Xeon).", "r²SCAN relaxation, 128 runs (167 atoms): 151 to 1,305 s each on 16 vCPUs (AMD EPYC, Intel Xeon).", "HSE06 single point, 4 runs (167 atoms): 779 to 1,494 s each on 16 vCPUs (AMD EPYC, Intel Xeon)."]}